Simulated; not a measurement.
{"film": "amorphous Ga₂O₃", "defect": "one added F", "series": "Added F atoms in amorphous Ga₂O₃, from site to site", "method": "Plane-wave PAW DFT in our DFT code, at the one k-point (¼, ¼, ¼) and at the film's own fixed lattice. r²SCAN found the structures, with the middle of a smooth cutoff at 330 eV in the searches and then at 540 eV. HSE06, DD-PBE0 and HISS are single points at those structures, at 510 eV. DD-PBE0 has 1/ε∞ = 0.307 of exact exchange, by the film's calculated ε∞, and HISS is a double range-separated hybrid. An even number of electrons was relaxed without spin, and then tested for a lower magnetic state in r²SCAN, but not in the hybrids. \"HSE06, relaxed\" is no single point, but has each structure converged again in HSE06. At each charge DFT relaxed starting structures about the site. Where a first round of those gave a form of the wanted sort, with an even number of electrons, a learned potential proposed more. The lowest form of that sort was taken, which needn't be the lowest in the cell. Where hops were searched, it then settled, step by step, into any lower minimum that it reaches with its charge kept, either over less than 0.2 eV or, if that minimum is no hop away, by a way no higher than its lowest hop. The film wasn't annealed about it. Only the ion F⁻ was searched, between the film's atoms or in the place of an O that it pushes out. The first starts lay within about 3.5 Å of the chosen O, and were followed wherever they relaxed to. A formation energy has the Fermi level at the same method's conduction edge, counts F from ½F₂ at rest, and has Kumagai and Oba's correction for a charge's images. The edges are from a 2×2×2 mesh through Γ. Electrons that spread over more than a quarter of the atoms are the band's, and give no value. Atoms' charges and spins, lengths and harmonic wavenumbers are r²SCAN's, the last with all but the defect's own atoms held. A free energy adds the ideal gases, those atoms' modes and an O₂'s spin states, less the chosen O's three modes for each O of the film that those atoms include or replace, and no other change in the film's vibrations or edges. To see whether the glass itself had relaxed, each of r²SCAN's forms was undone and relaxed, which can miss a gain. A form one hop away wasn't, and may include one. It's the end of a hop that was recorded, and others may end lower. In, Ga and Zn count as bonded to O, F or N within 2.65, 2.35 and 2.5 Å, and to Cl within 0.35 more. Two anions are bonded within 2.1 Å, or 2.3 with Cl. A metal's count of O leaves out an added O₂. Its bond to O is broken or made if it passes that length by 0.15 Å on both sides. Coordinates are in Å from the middle of the defect's anions, or from the O that has most of a lone hole, as are a form's distances to the chosen site and to other forms. The film's change leaves out any atom that is added or taken out, with its bonds.", "film's_making": "The film is modelled by 8 cubic, periodic and stoichiometric cells of 180 atoms, with no surface and no hydrogen of their own. A learned potential cooled each from a melt, at 10 K/ps from 1,900 to 700 K, at no pressure. r²SCAN relaxed the cells to zero pressure, though a cube keeps a shear stress of about 1 GPa, and aged them: it put a vacancy (neutral, and +2) or a proton at each O, or a hydride beside each metal atom, relaxed, undid that and relaxed again, and kept any form that was over 0.04 eV lower with no O–O or metal–metal bond. A wider search can still find lower ones. A sputtered or ALD film isn't made so, and its structure may differ.", "known_errors": "At 30 sites of ten such defects in three compositions, r²SCAN's search was repeated with up to twice the starts and other random shakes. Of their 55 forms, 51 kept their energy within 0.05 eV. The other four differed by 0.3 to 0.5 eV (20 to 35% of r²SCAN's mean gap), two each way, so a search can miss a lower form. In cells four times as large, relaxed again in r²SCAN at the lower cutoff and with no new search, 55 formation energies moved by 0.13 eV, and 39 levels by 0.12 (root mean squares; both about 9% of that gap). Those of charged added O, of two holes and of two trapped electrons moved by up to 0.5. At the same structures, 16 r²SCAN levels differed in VASP by 0.04 eV, and 47 formation energies by 0.08 (root mean squares; 3 and 6% of that gap).", "lab_check": "No energy or level of this defect in an amorphous film was compared with a measurement, so those and their trends with composition are unchecked. In crystals, the enthalpies of making ZnF₂ and GaF₃ from their metals' oxides and F₂, with O₂ given off, were compared with measured ones, at 298 K and with r²SCAN's harmonic modes. HSE06's were 2.5% off (0.05 eV for each F; a root mean square), within our bar of 0.2 eV, r²SCAN's and DD-PBE0's 3%, and HISS's 6%. HSE06's gap of amorphous InGaZnO₄ is 21% under measured ones, and DD-PBE0's and HISS's are 8 to 9% over.", "cell": {"atoms": "Ga72 O108", "side_Å": 12.74, "film's_density_g/cm³": 5.26}, "site": "cell 3, site 144, an O that was chosen at random, apart from its cell's others", "cell's_gap_eV": {"r²SCAN": 2.41, "HSE06": 3.58, "DD-PBE0": 4.88, "HISS": 4.64, "HSE06, relaxed": 3.61}, "calculated_static_permittivity_in_the_correction": 11.1, "charges": [{"charge": "−1", "starting_structures": "45", "it_is": "a fluoride ion", "its_anions": [{"atom": "F", "its_metals_(and_how_many_O_each_has)": "Ga at 2.03 Å (5 O), Ga at 2.06 Å (5 O), Ga at 2.29 Å (5 O)", "Bader_charge_e": -0.82}], "from_the_chosen_site_Å": 5.33, "film's_change": {"furthest_move": "O by 0.38 Å"}, "atoms_within_3.5_Å_xyz": "F 0.00 0.00 0.00; Ga 0.83 -1.33 1.29; Ga 1.23 -0.14 -1.64; Ga -0.87 1.30 1.68; O -0.37 -0.32 2.48; Ga -1.49 1.52 -1.40; O 0.24 1.47 -2.08; O 2.08 -1.47 -0.38; O -0.73 -2.33 0.94; O 2.32 1.09 -0.58; O -2.39 -0.17 -1.41; O -1.45 2.38 0.26; O 0.11 -1.64 -2.43; Ga -1.93 -1.28 1.85; O 2.25 -0.08 2.01; O -2.70 0.28 1.38; O 0.79 2.27 2.07; Ga -1.76 -1.70 -2.17; Ga 3.32 0.04 0.48", "its_own_atoms'_wavenumbers_cm⁻¹": [398, 311, 225], "formation_energy_eV": {"r²SCAN": -3.77, "HSE06": -3.73, "DD-PBE0": -4.33, "HISS": -4.32, "HSE06, relaxed": -3.75}, "of_which_the_images'_correction_in_r²SCAN_eV": 0.12, "to_add_for_a_free_energy_eV": {"against": "1 bar of F₂", "100 °C": 0.34, "250 °C": 0.46}}], "note_on_the_runs": "A run of rough relaxations has up to four, with the time of all and the steps of the longest.", "run_times": ["rough r²SCAN relaxations of a search, in our DFT code, 13 runs (180 to 181 atoms): 70 to 2,557 s each on 4 vCPUs (AMD EPYC, Intel Xeon).", "relaxations with a learned potential, and not DFT (181 atoms): 7 s on one shared H100.", "r²SCAN relaxation and single point, in our DFT code, 2 runs (180 to 181 atoms): 239 to 258 s each on 8 vCPUs (AMD EPYC, Intel Xeon).", "single points in HSE06, DD-PBE0, HISS, with the search for lower states, in our DFT code (181 atoms): 64 s on one H100.", "HSE06 relaxation and single point, in our DFT code (181 atoms): 29 s on one H100.", "r²SCAN force constants by finite differences, in our DFT code, 2 runs (180 to 181 atoms): 191 to 324 s each on 8 vCPUs (AMD EPYC).", "the molecule F₂ in each method, with its modes, in our DFT code (2 atoms): 117 s on 8 vCPUs (AMD EPYC).", "rough r²SCAN relaxations of a search, in our DFT code (180 atoms): 42 s on 8 vCPUs (AMD EPYC).", "single points in HSE06, DD-PBE0, HISS, with the search for lower states, in our DFT code (180 atoms): 44 s on one H200.", "HSE06 relaxation and single point, in our DFT code (180 atoms): 22 s on one H200.", "single points in r²SCAN, HSE06, DD-PBE0, HISS, with the search for lower states, in our DFT code (180 atoms): 117 s on one H200.", "single points in HSE06, with the search for lower states, in our DFT code (180 atoms): 40 s on one H200."]}